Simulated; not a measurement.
{"formula": "KMo3O6(PO4)2", "space_group": "P2_1/m", "property": "refractive index and optical absorption", "method": {"name": "r²SCAN+U by independent particles, moved to HSE06's gap, without excitons, local fields, phonons or spin–orbit coupling", "program": "dft", "known_error": "We have no test on magnets, and in our tests on 54 other crystals with direct gaps over 1.2 eV, it missed the refractive index measured below the gap by 3% on average."}, "notes": ["Those differ slightly, which adds to the error of any difference between the runs, and can by itself fail a check.", "In a magnet one shift for all transitions is crude, and those within an ion's own shell, which colour many such crystals, are missing.", "The onsets share the error of HSE06's gap. In our one test on a magnet of a 4d or 5d metal HSE06's gap was about 2 eV wider than the measured one, and in 44 magnetic insulators of 3d metals it missed by 0.7 eV on average.", "Coordinates of k are in the reciprocal axes of the conventional cell.", "The remaining notes are on the crystal's structure and ground state.", "The gap in r²SCAN+U may be too narrow, but a U on Mo or W can also open a gap in a crystal that is really a metal.", "r²SCAN+U can choose the wrong magnetic order, or give one to a crystal that really has none.", "A U can give moments to a compound with one d electron that really has none, as it does the metal SrVO₃, and VO₂, whose ions really pair."], "caution": "Some of these results are doubtful; see the notes after them.", "structure": {"cell": {"a": 8.719, "b": 6.411, "c": 10.644, "beta": 111.52}, "sites": [["K", "2e", 0.0133, 0.25, 0.2485], ["Mo", "2e", 0.3405, 0.25, 0.8781], ["Mo", "2e", 0.7339, 0.25, 0.5084], ["Mo", "2e", 0.747, 0.25, 0.83], ["P", "2e", 0.3538, 0.25, 0.5634], ["P", "2e", 0.3887, 0.25, 0.1992], ["O", "2e", 0.2902, 0.25, 0.6796], ["O", "2e", 0.4517, 0.25, 0.0821], ["O", "2e", 0.5356, 0.25, 0.3323], ["O", "2e", 0.5419, 0.25, 0.6154], ["O", "2e", 0.5675, 0.25, 0.8853], ["O", "2e", 0.8494, 0.25, 0.7047], ["O", "2e", 0.888, 0.25, 0.4508], ["O", "2e", 0.9131, 0.25, 0.9733], ["O", "4f", 0.2255, 0.0344, 0.872], ["O", "4f", 0.2769, 0.0601, 0.1895], ["O", "4f", 0.2832, 0.0605, 0.4724]], "relaxed_in": "r²SCAN+U (U = 2.7 eV on Mo)", "starting_structure": "a measured one from the Crystallography Open Database"}, "values": {"refractive_index_at_long_wavelengths": 2.0, "electronic_permittivity": 3.99, "refractive_index_at_589_nm": 2.14, "refractive_index_at_589_nm_by_polarisation": {"along b": 2.0, "at 41° from a": 2.03, "at 20° from c": 2.36}, "birefringence_at_long_wavelengths": 0.184, "birefringence_at_589_nm": 0.367, "abbe_number": null, "onset_of_direct_absorption_at_1_per_μm_eV": 2.48, "onset_above_band_gap_eV": 0.33, "onset_of_direct_absorption_at_10_per_μm_eV": 2.48, "direct_absorption_at_589_nm_per_μm": 0, "efficiency_of_an_ideal_solar_cell_0.5_μm_thick_by_direct_absorption_percent": 4.9}, "ground_state": {"method": "r²SCAN+U", "program": "dft", "energy_above_hull_meV_per_atom": 0, "magnetic_order": "ferromagnetic", "kind_of_order_is_decided_in_this_method": false}, "notes_on_the_results": {"notes": ["Every transition is moved up by 0.40 eV, which makes the least direct gap 2.48 eV, as in HSE06. The band gap in HSE06 is 2.15 eV, and without a phonon or the flip of a spin nothing is absorbed between the two.", "The transition across r²SCAN+U's least direct gap, at the zone-boundary point k = (0.5, 0, −0.5), is weak: its Kane energy 2|p|²/m is 0.31 eV, as a mean over polarisations. That is summed over the 2 transitions within about 0.03 eV of the lowest. The first transition at that point whose mean Kane energy is 1 eV or more lies 2.13 eV higher. But absorption is strong just above that gap, so the transition across the least direct gap doesn't describe the edge.", "Some polarisation reaches 1 per μm at 2.48 eV, but from 2.66 to 3.08 eV none does, and only at 3.25 eV do they all. The first polarisation lies at 7° from c and the last at 8° from c, 2° apart. In between, the strongest absorption falls back to 0.00 per μm, at 2.70 eV.", "Up to 9 eV, the mean ε₂, smoothed, has 5 peaks, of which the lowest in energy and the most prominent are 0.21 at 3.2 eV, 4.5 at 4.8 eV, 3.1 at 6.5 eV and 3.3 at 8.1 eV.", "The mean index rises by 0.0504 from 656 to 486 nm, for an Abbe number of 22.6, which doesn't count, since the crystal absorbs at or near those wavelengths.", "Sunlight (AM1.5G) offers 11.5 mA/cm² above the band gap of 2.15 eV, of which a film 500 nm thick on a mirror, with no reflection at its front, absorbs 2.9 by direct transitions. With only the radiative loss of a perfect absorber with that gap, a film's efficiency would be 4.9%.", "A weaker band lies below the main absorption, and the onset at 1 per μm may be either's.", "HSE06 can hold up moments and open a false gap in a compound of a 4d or 5d metal that is really a metal, as many ruthenates and molybdates are.", "The remaining notes are on the crystal's structure and ground state.", "The magnetic order is undecided, since the lowest states are too close to rank with confidence.", "The gap depends on the order: in r²SCAN+U and on the same k-points, another state, with opposed spins and no net moment, has a gap that is 0.14 eV wider."]}, "run_times": {"this_property": ["HSE06 single point with band energies (40 atoms, 18 k-points, bands at 6 k-points, spin-polarised): 87 s on 32 vCPUs (AMD EPYC).", "PBEsol+U single point, 2 runs (40 atoms, 9 k-points, spin-polarised): 18 to 19 s each on 4 vCPUs (AMD EPYC).", "PBEsol+U search for the lowest filling of the orbitals (40 atoms, 9 k-points, spin-polarised, light settings): 2.2 min on 4 vCPUs (AMD EPYC).", "HSE06 single point with band energies (40 atoms, 18 k-points, bands at 6 k-points, spin-polarised): 7.5 min on 32 vCPUs (AMD EPYC).", "r²SCAN+U single point with independent-particle optics, 2 runs (40 atoms, 80 k-points, spin-polarised): 1.7 min (1 k-point for the optics, 87 empty bands) and 51 min (149 empty bands) on 16 vCPUs (AMD EPYC).", "Together these used 19 vCPU-hours."]}}